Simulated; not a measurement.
{"formula": "Zr5Ga2C3", "space_group": "R-3m", "property": "phonon spectrum", "method": {"name": "harmonic phonons by finite displacements in r²SCAN", "program": "The DFT code for the forces and phonopy 4.13 for the interpolation, with our own scripts for the force constants and sums", "known_error": "In our tests on crystals that r²SCAN makes metals without moments, the entropy at 298 K was typically 2% from the measured one and at worst 13% too low (13 crystals), the highest optical frequency at Γ, without any longitudinal shift, typically 4% and at worst 14% (14), and the zone's boundary wasn't tested."}, "notes": ["The force constants are from frozen waves at 8 distinct wavevectors, on a superlattice that is at least 13 Å across. The softest waves were calculated again with more k-points.", "The electrons are smeared by 0.15 eV, which weakens any anomaly that comes from the Fermi surface.", "The sums over the modes are given whether or not the crystal survives to each temperature, and leave out anharmonicity, thermal expansion and the electrons' part.", "The k-points can move a metal's low modes far: in our tests a denser mesh raised one by half in one metal, and made a large imaginary one real in another.", "An instability that the Fermi surface causes between the calculated wavevectors could be missed, as could a weak one to a uniform strain.", "The Debye temperature is that of a Debye spectrum with the same mean frequency, and can lie far from the usual one, which rests on the sound waves.", "The dispersion's lines are in the reciprocal axes of the conventional cell, and run from Γ up to the wave that doubles the primitive cell. A point with * is interpolated, which is least sure for the lowest branches, and can make a real mode imaginary.", "Wavevectors q are in the reciprocal axes of the conventional cell."], "structure": {"cell": {"a": 3.34, "c": 50.445}, "sites": [["Zr", "3a", 0, 0, 0], ["Zr", "6c", 0, 0, 0.1918], ["Zr", "6c", 0, 0, 0.2819], ["Ga", "6c", 0, 0, 0.0967], ["C", "3b", 0, 0, 0.5], ["C", "6c", 0, 0, 0.3614]], "relaxed_in": "r²SCAN", "starting_structure": "a calculated one, made by putting other elements into a structure from the Materials Project or the Crystallography Open Database and relaxing it with the learned potential PET-OMat"}, "values": {"has_imaginary_modes": false, "highest_frequency_cm-1": 626, "optical_frequencies_at_gamma_cm-1": [62, 62, 87, 87, 97, 110, 110, 131, 131, 146, 174, 174, 190, 190, 204, 213, 268, 287, 475, 517, 544, 544, 550, 550, 553, 553, 594], "frequencies_at_zone_boundary_cm-1": {"q = (0, 1/2, 1)": [22, 29, 66, 69, 161, 172, 180, 181, 185, 188, 191, 192, 200, 208, 211, 218, 231, 249, 253, 265, 288, 497, 502, 519, 545, 547, 560, 579, 582, 626], "q = (1/2, 0, 1/2)": [26, 27, 66, 69, 162, 170, 179, 182, 187, 188, 192, 193, 196, 208, 212, 218, 231, 251, 253, 264, 288, 498, 501, 520, 545, 547, 560, 580, 582, 626], "q = (0, 0, 3/2)": [36, 36, 40, 40, 57, 63, 101, 101, 102, 102, 131, 131, 168, 174, 174, 180, 190, 190, 229, 259, 290, 477, 516, 544, 544, 550, 550, 553, 553, 593]}, "dispersion_cm-1": {"(ζ, 0, 0)": {"ζ = 0": [0, 0, 0, 62, 62, 87, 87, 97, 110, 110, 131, 131, 146, 174, 174, 190, 190, 204, 213, 268, 287, 475, 517, 544, 544, 549, 549, 553, 553, 594], "ζ = 3/4": [67, 81, 82, 85, 122, 132, 133, 134, 153, 159, 163, 186, 188, 192, 199, 202, 214, 225, 242, 253, 275, 495, 516, 542, 545, 549, 554, 557, 560, 583], "ζ = 3/2": [22, 29, 66, 69, 161, 172, 180, 181, 185, 188, 191, 192, 200, 208, 211, 218, 231, 249, 253, 265, 288, 497, 502, 519, 545, 547, 560, 579, 582, 626]}, "(ζ, ζ, 0)": {"ζ = 0": [0, 0, 0, 62, 62, 87, 87, 97, 110, 110, 131, 131, 146, 174, 174, 190, 190, 204, 213, 268, 287, 475, 517, 544, 544, 549, 549, 553, 553, 594], "ζ = 1/3*": [61, 61, 71, 74, 169, 171, 193, 196, 198, 200, 201, 205, 218, 218, 226, 231, 236, 250, 254, 258, 259, 495, 510, 511, 563, 578, 578, 584, 584, 596], "ζ = 1/2": [22, 29, 66, 69, 161, 172, 180, 181, 185, 188, 191, 192, 200, 208, 211, 218, 231, 249, 253, 265, 288, 497, 502, 519, 545, 547, 560, 579, 582, 626]}, "(0, 0, ζ)": {"ζ = 0": [0, 0, 0, 62, 62, 87, 87, 97, 110, 110, 131, 131, 146, 174, 174, 190, 190, 204, 213, 268, 287, 475, 517, 544, 544, 549, 549, 553, 553, 594], "ζ = 3/4*": [19, 19, 31, 54, 54, 85, 93, 93, 108, 108, 131, 131, 156, 174, 174, 190, 190, 192, 222, 264, 289, 476, 516, 544, 544, 550, 550, 553, 553, 594], "ζ = 3/2": [36, 36, 40, 40, 57, 63, 101, 101, 102, 102, 131, 131, 168, 174, 174, 180, 190, 190, 229, 259, 290, 477, 516, 544, 544, 550, 550, 553, 553, 593]}}, "density_of_states": {"bin_width_cm-1": 40, "percent_of_modes": [1, 9, 6, 7, 21, 16, 10, 1, 0, 0, 0, 0, 8, 11, 9, 2]}, "mean_frequency_cm-1": 286, "mean_frequency_by_element_cm-1": {"Zr": 203, "Ga": 113, "C": 538}, "debye_temperature_of_the_mean_frequency_K": 548, "widest_gap_cm-1": 185, "branch_groups": [{"branches": 21, "range_cm-1": [0, 290], "kinetic_energy_percent": {"Zr": 70, "Ga": 29}}, {"branches": 9, "range_cm-1": [475, 626], "kinetic_energy_percent": {"C": 97}}], "zero_point_energy_meV_per_atom": 53.2, "vibrational_free_energy_meV_per_atom": {"50 K": 53, "100 K": 50, "200 K": 37, "298 K": 16, "600 K": -89, "1000 K": -285}, "vibrational_entropy_J_per_K_mol_atoms": {"50 K": 2.3, "100 K": 7.5, "200 K": 17.3, "298 K": 25.0, "600 K": 40.6, "1000 K": 53.0}, "isochoric_heat_capacity_J_per_K_mol_atoms": {"50 K": 4.4, "100 K": 10.8, "200 K": 17.5, "298 K": 20.7, "600 K": 23.7, "1000 K": 24.5}, "isochoric_specific_heat_at_298_K_J_per_g_K": 0.327, "mean_on_site_force_constant_N_per_m": {"Zr": 244, "Ga": 68, "C": 209}, "rms_displacement_along_one_axis_at_298_K_Å": {"Zr": 0.056, "Ga": 0.135, "C": 0.065}, "rms_displacement_along_one_axis_at_0_K_Å": {"Zr": 0.032, "Ga": 0.053, "C": 0.053}, "rms_displacement_by_axis_at_298_K_Å": {"Zr": {"c": 0.06, "perpendicular to c": 0.054}, "Ga": {"c": 0.063, "perpendicular to c": 0.16}, "C": {"c": 0.071, "perpendicular to c": 0.062}}}, "ground_state": {"method": "r²SCAN", "program": "dft", "energy_above_hull_meV_per_atom": 16, "magnetic_order": "none"}, "notes_on_the_results": {"notes": ["The zone's boundary is listed only where a wave doubles the cell. The softest mode there has 94% of its kinetic energy on Ga, and moves the atoms mostly perpendicular to c. Ga moves furthest."]}, "run_times": {"this_property": ["r²SCAN single point (10 atoms, 800 k-points): 47 s on 4 vCPUs (Intel Xeon).", "r²SCAN single point, 98 runs: from 36 s (10 atoms, 2,048 k-points) to 6.8 min (40 atoms, 200 k-points) on 16 vCPUs, summing to 4.9 h.", "phonopy, phonon spectrum and thermal properties from given force constants (10 atoms): 2 s on 4 vCPUs (AMD EPYC).", "phonopy, phonon density of states from given force constants (10 atoms): 2 s on 4 vCPUs (AMD EPYC).", "phonopy, phonon dispersion from given force constants (10 atoms): 2 s on 4 vCPUs (AMD EPYC).", "Together these used 78 vCPU-hours."]}}